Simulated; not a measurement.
{"series": "CH3C(C)O* → CH3CC* + O*, on the clean faces of conductors", "what_changes": "the face", "about": "These values are gathered from the members' own records, and the series may have further members that aren't given here. A pair of members is compared in the methods that have both. The methods disagree on it if two put it in opposite orders, each by more than any stated margin, and it's otherwise too close to tell if one is within that margin. Signs are counted likewise. A percentage is null where the mean size is within the margin. Agreement between methods doesn't show that they're right.", "quantities": [{"quantity": "the reaction's energy, in eV", "methods_and_checks": ["Plane-wave PAW DFT. rev-vdW-DF2 made the structures and vibrations, from starts that learned potentials proposed, and r²SCAN+rVV10, optB88-vdW and RPBE are single points on those structures. optB88-vdW is close kin to rev-vdW-DF2, so their agreement shows little, and RPBE has no dispersion, so it binds large fragments too weakly. A star marks what is adsorbed. Each fragment is alone in its cell on a clean face, where a film that grows is crowded and rough. Energies are electronic, with no zero-point energy unless they say so. Against 9 binding energies of H, O and small molecules on Ru, Rh and Ir, derived from measurements, the mean absolute error was 0.33 eV (29% of the mean size) in rev-vdW-DF2, 0.49 (43%) in r²SCAN+rVV10, 0.33 (29%) in optB88-vdW and 0.29 (25%) in RPBE. In rev-vdW-DF2, all of them were too strong. RPBE's error is mostly that of NH₃ and two alkanes, which it binds too weakly or not at all. In rev-vdW-DF2, 7 differences between them of over 0.2 eV (0.61 on average) were 25% off, and 100% had the right sign. So rev-vdW-DF2 missed our pass mark (0.2 eV and 25%, with differences under 50% off and 85% right in sign). Trends between faces are barely tested. No measured case had a halogen, a precursor or a large ligand, or was on Mo or a compound."], "members": [{"member": "CsCl-type RuSi(110)", "rev-vdW-DF2": 0.02, "r²SCAN+rVV10": -0.2, "optB88-vdW": 0.12, "RPBE": 0.18}, {"member": "Cu(111)", "rev-vdW-DF2": 0.29, "r²SCAN+rVV10": 0.09, "optB88-vdW": 0.25, "RPBE": 0.43}, {"member": "MnP-type RhSi(011)", "rev-vdW-DF2": 0.67, "r²SCAN+rVV10": 0.71, "optB88-vdW": 0.61, "RPBE": 0.74}, {"member": "RuAl(100)", "rev-vdW-DF2": 0.34, "r²SCAN+rVV10": 0.55, "optB88-vdW": 0.21, "RPBE": 0.31}], "agreement": {"margin": 0.05, "all methods but RPBE": {"on_each_member's_sign": {"agree": 3, "disagree": 1}, "on_each_pair's_order": {"agree": 5, "disagree": 0, "too_close_to_tell": 1}}, "all methods": {"on_each_member's_sign": {"agree": 3, "disagree": 1}, "on_each_pair's_order": {"agree": 5, "disagree": 1}}, "r²SCAN+rVV10 against rev-vdW-DF2": {"on_each_member's_sign": {"agree": 3, "disagree": 0, "too_close_to_tell": 1}, "on_each_pair's_order": {"agree": 5, "disagree": 0, "too_close_to_tell": 1}, "mean_difference": -0.0425, "mean_absolute_difference_as_percent_of_the_mean_size": 50.8, "mean_absolute_difference_in_changes_between_members_as_percent_of_their_mean_size": 76.5}, "optB88-vdW against rev-vdW-DF2": {"on_each_member's_sign": {"agree": 3, "disagree": 0, "too_close_to_tell": 1}, "on_each_pair's_order": {"agree": 5, "disagree": 0, "too_close_to_tell": 1}, "mean_difference": -0.0325, "mean_absolute_difference_as_percent_of_the_mean_size": 25.0, "mean_absolute_difference_in_changes_between_members_as_percent_of_their_mean_size": 35.5}, "RPBE against rev-vdW-DF2": {"on_each_member's_sign": {"agree": 3, "disagree": 0, "too_close_to_tell": 1}, "on_each_pair's_order": {"agree": 5, "disagree": 0, "too_close_to_tell": 1}, "mean_difference": 0.085, "mean_absolute_difference_as_percent_of_the_mean_size": 30.3, "mean_absolute_difference_in_changes_between_members_as_percent_of_their_mean_size": 32.0}}}, {"quantity": "the barrier, as the rise from the reactants to the highest of them, the top and the products, in eV", "methods_and_checks": ["Plane-wave PAW DFT. rev-vdW-DF2 made the structures and vibrations, from starts that learned potentials proposed, and r²SCAN+rVV10, optB88-vdW and RPBE are single points on those structures. optB88-vdW is close kin to rev-vdW-DF2, so their agreement shows little, and RPBE has no dispersion, so it binds large fragments too weakly. A star marks what is adsorbed. Each fragment is alone in its cell on a clean face, where a film that grows is crowded and rough. Energies are electronic, with no zero-point energy unless they say so. Against 15 barriers of small molecules on Ru, Rh, Ir and NiAl, derived from measurements (three are those of functionals that match molecular beams, one of them RPBE), the mean absolute error was 0.41 eV (46% of the mean size) in rev-vdW-DF2, 0.50 (55%) in r²SCAN+rVV10, 0.35 (39%) in optB88-vdW and 0.16 (18%) in RPBE. On average rev-vdW-DF2 put the 7 from the gas 0.56 eV (77%) too low, the 5 splittings on the surface 0.29 eV (31%) too low and the 3 recombinations 0.28 eV (22%) too high. In rev-vdW-DF2, 29 differences between them of over 0.2 eV (0.87 on average) were 58% off, and 86% had the right sign. So rev-vdW-DF2 missed our pass mark (0.2 eV and 25%, with differences under 50% off and 85% right in sign). RPBE met it. Trends between faces are barely tested. No measured case had a halogen, a precursor or a large ligand, or was on Mo or a silicide."], "members": [{"member": "CsCl-type RuSi(110)", "rev-vdW-DF2": 0.78, "r²SCAN+rVV10": 0.67, "optB88-vdW": 0.88, "RPBE": 0.9}, {"member": "Cu(111)", "rev-vdW-DF2": 1.14, "r²SCAN+rVV10": 1.06, "optB88-vdW": 1.13, "RPBE": 1.39}, {"member": "MnP-type RhSi(011)", "rev-vdW-DF2": 1.56, "r²SCAN+rVV10": 1.67, "optB88-vdW": 1.42, "RPBE": 1.46}, {"member": "RuAl(100)", "rev-vdW-DF2": 1.47, "r²SCAN+rVV10": 1.63, "optB88-vdW": 1.32, "RPBE": 1.5}], "agreement": {"margin": 0.05, "all methods but RPBE": {"on_each_member's_sign": {"agree": 4, "disagree": 0}, "on_each_pair's_order": {"agree": 5, "disagree": 0, "too_close_to_tell": 1}}, "all methods": {"on_each_member's_sign": {"agree": 4, "disagree": 0}, "on_each_pair's_order": {"agree": 5, "disagree": 0, "too_close_to_tell": 1}}, "r²SCAN+rVV10 against rev-vdW-DF2": {"on_each_member's_sign": {"agree": 4, "disagree": 0}, "on_each_pair's_order": {"agree": 5, "disagree": 0, "too_close_to_tell": 1}, "mean_difference": 0.02, "mean_absolute_difference_as_percent_of_the_mean_size": 9.3, "mean_absolute_difference_in_changes_between_members_as_percent_of_their_mean_size": 37.5}, "optB88-vdW against rev-vdW-DF2": {"on_each_member's_sign": {"agree": 4, "disagree": 0}, "on_each_pair's_order": {"agree": 6, "disagree": 0}, "mean_difference": -0.05, "mean_absolute_difference_as_percent_of_the_mean_size": 8.1, "mean_absolute_difference_in_changes_between_members_as_percent_of_their_mean_size": 33.0}, "RPBE against rev-vdW-DF2": {"on_each_member's_sign": {"agree": 4, "disagree": 0}, "on_each_pair's_order": {"agree": 5, "disagree": 0, "too_close_to_tell": 1}, "mean_difference": 0.075, "mean_absolute_difference_as_percent_of_the_mean_size": 10.1, "mean_absolute_difference_in_changes_between_members_as_percent_of_their_mean_size": 42.7}}}]}